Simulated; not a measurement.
{"formula": "Mg2ZnWO6", "space_group": "R3", "property": "relaxed structure and formation energy", "method": {"name": "r²SCAN", "program": "dft", "known_error": "On oxides and halides in our tests, it missed measured formation enthalpies by 0.07 eV per atom and volumes by 1% on average. Its competing phases and elements may have used any of our builds. Put on one zero, their energies agreed within 0.13 meV per atom in nine of ten, but about one magnetic run in fifty ended in another state."}, "notes": ["A learned potential took the relaxation's first steps, and DFT finished it. No distortion of lower symmetry was looked for, except any that an order of spins or orbitals brings, so the crystal may be unstable against one.", "The values with spin–orbit coupling rest on a further run, with no atom moved. All the others leave it out.", "The hull is built from a list of measured and predicted phases of these elements, in the same method. Most of those were relaxed by a learned potential and then loosely by DFT, which in a few left the potential's cell as it was.", "In our tests the cohesive energies of 22 transition metals missed by 0.4 eV per atom on average, and a compound carries its elements' errors in proportion.", "A label such as Mg1 counts that element's sites, in the structure's order.", "The formation energy is relative to hcp Mg, hcp Zn, bcc W and O₂ molecules.", "Our list of phases has no other structure of this formula, so none was compared.", "In a wide-gap oxide of Ti, V, Nb, Ta, Mo or W, the gap in r²SCAN is typically 0 to 15% below the measured edge of absorption, by our tests."], "values": {"formation_energy_eV_per_atom": -2.477, "energy_above_hull_meV_per_atom": 38, "cohesive_energy_eV_per_atom": 5.47, "band_gap_eV": 3.36, "gap_is_direct": false, "least_direct_gap_eV": 3.49, "density_g_per_cm3": 6.11, "volume_Å3_per_atom": 10.7, "magnetic_order": "none", "formation_energy_with_spin_orbit_eV_per_atom": -2.471, "band_gap_with_spin_orbit_eV": 3.29, "least_direct_gap_with_spin_orbit_eV": 3.39, "dimensions_of_bonding": 3, "is_polar": true, "nearest_neighbours_Å": {"W–O": 1.85, "Zn–O": 1.94, "Mg–O": 2.01}, "neighbours": {"Mg1": "6 O (3 at 2.01 and 3 at 2.17 Å) [MgO₆ octahedron, angles 79 to 104°]", "Mg2": "6 O (3 at 2.08 and 3 at 2.11 Å) [MgO₆ octahedron, angles 76 to 100°]", "Zn": "6 O (3 at 1.94 and 3 at 2.49 Å)", "W": "6 O (3 at 1.85 and 3 at 2.02 Å) [WO₆ octahedron, angles 80 to 101°]", "O1": "1 W at 1.85 Å, 2 Mg at 2.08 and 2.17 Å and 1 Zn at 2.49 Å", "O2": "1 Zn at 1.94 Å, 2 Mg at 2.01 and 2.11 Å and 1 W at 2.02 Å"}, "shortest_distances_of_other_pairs_Å": {"Mg–W": 2.85, "Mg–Zn": 3.1, "Zn–W": 3.57, "Mg–Mg": 3.77}, "lowest_mixture_of_other_formulas": [{"formula": "MgWO4", "space_group": "P2/c", "share_of_atoms": 0.6, "formation_energy_eV_per_atom": -2.655, "structure_is_from": "the Materials Project"}, {"formula": "MgO", "space_group": "Fm-3m", "share_of_atoms": 0.2, "formation_energy_eV_per_atom": -2.973, "structure_is_from": "the Materials Project"}, {"formula": "ZnO", "space_group": "P6_3mc", "share_of_atoms": 0.2, "formation_energy_eV_per_atom": -1.636, "structure_is_from": "the Materials Project"}], "energy_above_that_mixture_meV_per_atom": 38}, "structure": {"cell": {"a": 5.15, "c": 13.976}, "sites": [["Mg", "3a", 0, 0, 0], ["Mg", "3a", 0, 0, 0.5006], ["Zn", "3a", 0, 0, 0.2306], ["W", "3a", 0, 0, 0.7047], ["O", "9b", 0.0043, 0.3597, 0.4318], ["O", "9b", 0.0024, 0.7109, 0.6071]], "relaxed_in": "r²SCAN", "before_relaxation": {"source": "a calculated one from the Alexandria database", "space_group": "R3", "cell": {"a": 5.223, "c": 14.189}, "sites": [["Mg", "3a", 0, 0, 0], ["Mg", "3a", 0, 0, 0.4968], ["Zn", "3a", 0, 0, 0.2259], ["W", "3a", 0, 0, 0.701], ["O", "9b", 0.0028, 0.3591, 0.4312], ["O", "9b", 0.0029, 0.7104, 0.6059]]}}, "notes_on_the_results": {"notes": ["Through its 6 O, Mg1 shares a face with 1 Zn, edges with 3 W, and corners with 6 Mg (Mg–O–Mg 126 to 133°) and 3 Zn. Through its 6 O, Mg2 shares a face with 1 W, edges with 3 Zn, and corners with 6 Mg (Mg–O–Mg 126 to 133°) and 3 W. Through its 6 O, Zn shares a face with 1 Mg, edges with 3 Mg, and corners with 3 Mg and 6 W. Through its 6 O, W shares a face with 1 Mg, edges with 3 Mg, and corners with 3 Mg and 6 Zn.", "No moments survive from a start with parallel spins.", "The band gap is indirect, from a point near k = (0, 0, 0.86) to the zone-boundary point k = (0, 0.5, 1). The least direct gap lies at a point near k = (0, 0, 0.94). Here k is in the reciprocal axes of the conventional cell."]}, "run_times": {"relaxation_and_ground_state": ["The learned potential PET-MAD, first guess at the structure, which DFT may not use (10 atoms): 11 s on 4 vCPUs (AMD EPYC).", "r²SCAN single point, 3 runs (10 atoms): from 5 s (4×4×4 k-mesh) to 11 s (7×7×7 k-mesh) on 4 vCPUs, summing to 26 s.", "r²SCAN relaxation (10 atoms, 98 k-points, 8 steps): 11 s on 4 vCPUs (AMD EPYC).", "r²SCAN single point with band energies, 2 runs (10 atoms, 98 k-points): 7 s (bands at 15 k-points) and 17 s (bands at 92 k-points) on 4 vCPUs.", "r²SCAN+SOC single point with band energies (10 atoms, 4×4×4 k-mesh, bands at 11 k-points): 18 s on 4 vCPUs (Intel Xeon).", "Together these used 6.0 vCPU-minutes."]}}